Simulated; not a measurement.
{"material": "amorphous SiO₂/largely crystalline HfO₂ with an oxide layer of 75% Sr and 25% Li", "family": "dipole layers between amorphous silica and largely crystalline hafnia", "design": {"dopant": "Sr", "codopant": "Li", "share": 25}, "added_cations_1e14_per_cm2": {"Li": 1.81, "Sr": 5.44}, "method": "Learned potentials made this structure. NEP89 quenched the two films, and PET-MAD relaxed them, and then, with every mass set to 25 u, melted the middle of the stack at 5000 K, held it at 3200 K for 4.5 ps, cooled it to 1400 K in 9 ps and then to 100 K, and relaxed it. r²SCAN at 500 eV (PAW, Γ point, dipole correction) then relaxed it for up to 12 steps, towards 0.12 eV/Å. Atoms tagged 0 stayed where the potentials put them, and those tagged 2 moved as one body. The undoped stacks' and crystalline oxides' values were calculated beforehand in the DFT code, with the same PAW files. A threshold shift is the vacuum step of a blank, which is the same stack with a layer of HfO₂, less this stack's.", "check_against_measurements": "This method missed its check: for six elements, differences between mean shifts were 0.32 V off, where 0.25 was allowed and predicting no change gives 0.44. That supports a large change's direction, and not its size. The other quantities are unchecked. No measured shift was compared for Li. Measured with Sr alone, in other stacks: the most negative of five caps of unknown dose (Kirsch et al., Applied Physics Letters, 2008), whose shifts were 0.25 to 0.6 V in size (Sivasubramani et al., VLSI Symposium 2007).", "limits": "There is no silicon channel, gate metal or fixed charge, and the layer was put at the interface by hand. The potentials have no explicit long-range electrostatics. PET-MAD's energies favour large dipoles more than r²SCAN's do, so it probably exaggerates differences between layers. The slab's free faces can set its gap. The melt's height is fixed by an assumed volume for each oxide, which the added thickness mostly repeats.", "note": "This is one small glass. Its step scatters from glass to glass by 0.6 to 1.2 V, depending on the layer, so only the mean of many is a prediction. A state's shares are as the DFT code divides it among the atoms, and another division would give other shares.", "zero_of_the_shifts": "The blank only adds HfO₂ to HfO₂, which should shift nothing, yet its vacuum step lies 0.26 ± 0.05 V from that of the stack with no layer, for an unknown cause. So the zero of these shifts is unsure by about that much, and those from the blank were mostly more negative than the measured ones.", "threshold_shift_of_all_cells_V": {"mean": -1.219, "standard_error": 0.075, "cells": 128, "mean_from_the_stack_with_no_layer": -0.954}, "r2SCAN": {"vacuum_step_hafnia_less_silica_eV": -1.566, "slab_gap_eV": 4.128, "highest_filled_state_shares": {"O": 0.94, "Si": 0.02, "Hf": 0.01, "Li": 0.0, "Sr": 0.02}, "lowest_empty_state_shares": {"O": 0.39, "Si": 0.0, "Hf": 0.61, "Li": 0.0, "Sr": 0.0}, "threshold_shift_V": -0.258, "largest_force_left_eV_per_angstrom": 0.076, "dopants": {"Li": {"effective_coordination_number": 3.11, "oxygen_bond_angstrom": 1.954, "share_of_its_oxygens_on_Si": 1.0, "share_of_its_oxygens_on_Hf": 0.0}, "Sr": {"effective_coordination_number": 4.41, "oxygen_bond_angstrom": 2.504, "share_of_its_oxygens_on_Si": 0.68, "share_of_its_oxygens_on_Hf": 0.37}}, "Si_O_Si_bridges": 42, "oxygens_on_one_Si": 12, "O_O_bonds": 0}, "structure_from_the_learned_potentials": {"cell_angstrom": [10.5, 10.5, 29.0], "elements": "O Si O O O O O O Si Si O O O Si O O O Si O O Si O O O Si Si O Si Si Si Si O O O O O O Si Si O Si O Si O O O O O Si Si O O O Si O O O Si O O Si O Si O O Si Si O O O O O Hf O O O Hf O O O O O O O O O Hf O Hf O O O O O O O Hf O O O O O Hf O Hf O O O Hf O Hf Hf Hf O O O Hf O Hf Hf O O O Hf Hf O Hf O Hf O O Hf O O O Hf O Hf Hf Hf O Hf O O Li Sr O Sr O O O Sr Sr Li O O O Sr Sr", "tags": "110000110001111101010001101100011000100010010101110001001001010101101000212111222211222212122122111221111212222212121111211221222122111112122111111111111111111", "positions_angstrom": [[0.585, 4.343, 12.047], [0.78, 1.096, 9.531], [7.84, 9.416, 5.882], [8.157, 5.403, 7.672], [1.144, 0.239, 6.129], [3.814, 4.537, 5.87], [6.677, 8.838, 10.69], [6.751, 0.849, 9.93], [5.002, 1.686, 6.405], [2.759, 5.348, 6.832], [5.724, 2.92, 5.659], [4.953, 2.019, 13.032], [4.419, 10.002, 10.086], [10.436, 1.813, 14.225], [8.398, 4.315, 12.455], [3.674, 7.03, 12.068], [7.448, 3.324, 9.18], [9.608, 4.978, 11.664], [1.737, 1.59, 8.251], [9.024, 1.109, 13.993], [8.158, 5.497, 6.044], [0.932, 2.723, 5.931], [3.029, 6.828, 6.251], [9.276, 4.957, 10.05], [9.843, 8.115, 11.914], [9.995, 9.21, 8.935], [9.823, 8.519, 10.354], [1.251, 2.905, 11.703], [6.322, 9.556, 6.448], [4.019, 7.942, 6.866], [8.679, 4.283, 8.722], [5.308, 5.736, 10.215], [8.387, 8.528, 12.631], [1.177, 5.092, 6.731], [6.14, 9.698, 8.066], [0.122, 8.522, 5.886], [1.568, 0.724, 17.685], [4.744, 5.787, 8.728], [5.435, 4.437, 6.113], [9.903, 0.354, 8.984], [4.917, 6.129, 11.794], [5.652, 0.36, 5.788], [0.051, 3.935, 6.509], [4.906, 4.594, 12.437], [9.838, 3.474, 7.904], [5.251, 2.936, 10.466], [8.956, 8.503, 7.922], [1.695, 0.14, 10.388], [2.065, 0.738, 16.083], [6.214, 2.247, 9.344], [4.578, 7.365, 8.303], [5.369, 8.294, 6.035], [9.338, 4.465, 5.555], [6.773, 8.39, 12.263], [8.583, 6.984, 5.644], [2.973, 9.179, 6.776], [0.482, 2.459, 10.354], [1.333, 9.26, 6.733], [5.412, 1.902, 7.95], [9.854, 6.514, 12.059], [9.041, 8.372, 6.3], [0.968, 1.893, 12.928], [1.845, 1.586, 6.632], [5.923, 9.156, 13.383], [5.596, 4.886, 7.676], [4.485, 3.044, 11.937], [5.948, 9.917, 9.698], [3.397, 1.702, 6.222], [0.506, 8.768, 12.768], [3.217, 5.222, 8.415], [0.969, 8.95, 8.29], [6.674, 5.241, 5.415], [6.505, 7.789, 23.159], [1.511, 9.601, 19.636], [10.461, 6.05, 23.532], [1.315, 5.999, 19.522], [8.272, 9.55, 17.882], [9.343, 2.481, 19.9], [2.403, 9.546, 23.58], [5.208, 9.538, 23.529], [2.722, 4.291, 21.756], [0.002, 4.302, 21.569], [4.313, 7.821, 17.809], [6.999, 0.448, 18.569], [2.404, 6.041, 23.574], [7.978, 0.792, 21.768], [6.504, 0.789, 23.156], [7.65, 9.543, 23.585], [0.135, 4.327, 19.356], [0.008, 0.793, 21.572], [7.083, 8.109, 18.632], [10.454, 2.554, 23.523], [2.728, 0.791, 21.764], [0.788, 0.633, 15.1], [5.258, 7.783, 21.571], [7.98, 7.796, 21.775], [2.958, 9.471, 18.131], [2.749, 2.21, 16.019], [6.529, 5.79, 19.193], [5.251, 4.288, 21.563], [2.398, 2.545, 23.574], [1.516, 4.305, 17.674], [5.358, 0.97, 19.485], [9.42, 9.558, 19.87], [2.772, 2.649, 18.105], [0.01, 7.807, 21.58], [7.394, 6.166, 16.256], [7.974, 4.297, 21.762], [3.842, 6.04, 22.046], [7.645, 2.543, 23.574], [9.092, 6.046, 22.059], [1.254, 4.295, 23.152], [2.776, 6.029, 17.82], [5.257, 0.785, 21.568], [10.476, 3.252, 14.926], [5.207, 6.034, 23.524], [5.386, 7.62, 19.477], [9.456, 0.799, 17.808], [0.327, 7.797, 19.417], [8.15, 6.256, 18.046], [5.203, 2.541, 23.521], [9.538, 7.81, 17.776], [4.081, 4.243, 17.903], [1.26, 7.796, 23.162], [1.254, 0.795, 23.157], [4.044, 6.065, 19.88], [3.843, 9.542, 22.051], [7.65, 6.039, 23.583], [9.088, 2.546, 22.049], [6.508, 2.781, 19.255], [10.46, 9.554, 23.543], [3.838, 2.542, 22.045], [4.021, 2.584, 19.946], [6.34, 6.779, 12.352], [4.406, 9.505, 19.836], [8.098, 2.357, 18.041], [9.046, 4.312, 17.955], [6.5, 4.29, 23.151], [0.219, 0.767, 19.435], [9.096, 9.546, 22.063], [2.728, 7.794, 21.767], [5.252, 4.308, 19.494], [1.329, 2.552, 19.528], [9.341, 6.107, 19.897], [6.902, 4.356, 11.363], [2.911, 9.335, 11.988], [2.957, 9.892, 16.063], [6.621, 0.852, 14.479], [1.741, 7.844, 17.86], [7.636, 9.477, 16.052], [7.359, 2.511, 16.283], [9.677, 9.286, 14.729], [8.276, 4.264, 14.931], [3.069, 0.096, 9.121], [4.057, 0.882, 18.047], [3.158, 6.059, 15.934], [2.863, 3.106, 11.644], [5.482, 7.588, 15.509], [2.226, 4.247, 14.727]]}, "structure_after_r2SCAN": {"cell_angstrom": [10.5, 10.5, 29.0], "elements": "O Si O O O O O O Si Si O O O Si O O O Si O O Si O O O Si Si O Si Si Si Si O O O O O O Si Si O Si O Si O O O O O Si Si O O O Si O O O Si O O Si O Si O O Si Si O O O O O Hf O O O Hf O O O O O O O O O Hf O Hf O O O O O O O Hf O O O O O Hf O Hf O O O Hf O Hf Hf Hf O O O Hf O Hf Hf O O O Hf Hf O Hf O Hf O O Hf O O O Hf O Hf Hf Hf O Hf O O Li Sr O Sr O O O Sr Sr Li O O O Sr Sr", "tags": "110000110001111101010001101100011000100010010101110001001001010101101000212111222211222212122122111221111212222212121111211221222122111112122111111111111111111", "positions_angstrom": [[0.562, 4.556, 11.856], [0.749, 1.141, 9.526], [7.84, 9.416, 5.882], [8.157, 5.403, 7.672], [1.144, 0.239, 6.129], [3.814, 4.537, 5.87], [6.669, 8.793, 10.588], [6.727, 0.85, 9.94], [5.002, 1.686, 6.405], [2.759, 5.348, 6.832], [5.724, 2.92, 5.659], [4.679, 1.981, 12.857], [4.398, 10.012, 10.069], [10.233, 2.168, 13.984], [8.3, 4.286, 12.203], [3.672, 7.042, 12.119], [7.448, 3.324, 9.18], [9.522, 5.067, 11.558], [1.737, 1.59, 8.251], [8.91, 1.353, 13.657], [8.158, 5.497, 6.044], [0.932, 2.723, 5.931], [3.029, 6.828, 6.251], [9.285, 5.103, 9.948], [9.772, 8.16, 11.924], [9.995, 9.21, 8.935], [9.828, 8.503, 10.351], [1.214, 3.1, 11.533], [6.322, 9.556, 6.448], [4.019, 7.942, 6.866], [8.679, 4.283, 8.722], [5.317, 5.769, 10.22], [8.324, 8.678, 12.586], [1.177, 5.092, 6.731], [6.14, 9.698, 8.066], [0.122, 8.522, 5.886], [1.507, 1.282, 17.374], [4.744, 5.787, 8.728], [5.435, 4.437, 6.113], [9.903, 0.354, 8.984], [4.923, 6.156, 11.804], [5.652, 0.36, 5.788], [0.051, 3.935, 6.509], [4.898, 4.609, 12.411], [9.838, 3.474, 7.904], [5.26, 3.002, 10.411], [8.956, 8.503, 7.922], [1.676, 0.243, 10.432], [1.938, 1.277, 15.752], [6.21, 2.242, 9.33], [4.578, 7.365, 8.303], [5.369, 8.294, 6.035], [9.338, 4.465, 5.555], [6.729, 8.474, 12.185], [8.583, 6.984, 5.644], [2.973, 9.179, 6.776], [0.403, 2.547, 10.253], [1.333, 9.26, 6.733], [5.412, 1.902, 7.95], [9.625, 6.562, 12.15], [9.041, 8.372, 6.3], [0.925, 2.192, 12.821], [1.845, 1.586, 6.632], [5.794, 9.321, 13.166], [5.596, 4.886, 7.676], [4.383, 3.114, 11.824], [5.924, 9.92, 9.674], [3.397, 1.702, 6.222], [0.465, 8.762, 12.773], [3.217, 5.222, 8.415], [0.969, 8.95, 8.29], [6.674, 5.241, 5.415], [6.41, 8.379, 22.768], [1.419, 10.17, 19.285], [10.366, 6.64, 23.142], [1.196, 6.573, 19.124], [8.16, 10.129, 17.569], [9.243, 3.073, 19.516], [2.308, 10.137, 23.189], [5.113, 10.128, 23.138], [2.626, 4.881, 21.365], [-0.093, 4.892, 21.178], [4.204, 8.374, 17.432], [6.91, 1.044, 18.23], [2.308, 6.631, 23.183], [7.882, 1.382, 21.377], [6.408, 1.38, 22.765], [7.554, 10.133, 23.194], [0.009, 4.896, 18.954], [-0.087, 1.383, 21.181], [7.024, 8.68, 18.368], [10.358, 3.144, 23.132], [2.632, 1.382, 21.374], [0.555, 1.068, 14.963], [5.163, 8.373, 21.18], [7.885, 8.386, 21.384], [2.867, 10.043, 17.777], [2.549, 2.773, 15.636], [6.383, 6.364, 18.748], [5.156, 4.878, 21.172], [2.302, 3.136, 23.184], [1.376, 4.88, 17.268], [5.248, 1.568, 19.088], [9.332, 10.131, 19.498], [2.659, 3.233, 17.707], [-0.085, 8.398, 21.189], [7.253, 6.708, 15.908], [7.879, 4.888, 21.372], [3.746, 6.63, 21.655], [7.549, 3.133, 23.183], [8.997, 6.636, 21.668], [1.159, 4.885, 22.761], [2.642, 6.604, 17.459], [5.162, 1.375, 21.177], [10.177, 3.641, 14.618], [5.111, 6.624, 23.134], [5.282, 8.192, 19.092], [9.368, 1.367, 17.448], [0.22, 8.385, 19.032], [8.04, 6.842, 17.67], [5.107, 3.131, 23.13], [9.446, 8.395, 17.37], [3.955, 4.832, 17.506], [1.164, 8.386, 22.772], [1.159, 1.385, 22.766], [3.929, 6.644, 19.503], [3.748, 10.132, 21.66], [7.554, 6.629, 23.192], [8.992, 3.137, 21.658], [6.383, 3.377, 18.837], [10.364, 10.144, 23.152], [3.743, 3.132, 21.654], [3.901, 3.171, 19.55], [6.318, 6.857, 12.388], [4.3, 10.094, 19.44], [7.991, 2.916, 17.656], [8.918, 4.888, 17.571], [6.404, 4.88, 22.76], [0.13, 1.35, 19.06], [9.001, 10.136, 21.672], [2.633, 8.384, 21.376], [5.126, 4.889, 19.1], [1.226, 3.144, 19.137], [9.23, 6.694, 19.506], [6.821, 4.292, 11.067], [2.932, 9.416, 11.999], [2.853, 10.451, 15.703], [6.543, 1.154, 14.22], [1.633, 8.435, 17.487], [7.524, 9.978, 15.768], [7.212, 3.006, 15.922], [9.633, 9.603, 14.61], [8.027, 4.781, 14.578], [3.057, 0.22, 9.174], [3.987, 1.478, 17.628], [2.966, 6.622, 15.566], [2.812, 3.314, 11.376], [5.214, 7.892, 15.141], [1.847, 4.835, 14.406]]}, "run_times": ["melt and quench of 2 cells with the learned potential PET-MAD, 64 runs (159 atoms): 2,457 to 6,247 s each on 4 vCPUs (AMD EPYC, Intel Xeon).", "r²SCAN relaxation, 128 runs (159 atoms): 148 to 805 s each on 16 vCPUs (AMD EPYC, Intel Xeon).", "HSE06 single point, 4 runs (159 atoms): 485 to 818 s each on 16 vCPUs (AMD EPYC, Intel Xeon)."]}